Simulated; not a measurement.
{"formula": "Er(HSO4)3", "space_group": "P2_1/c", "property": "elastic stiffness", "method": {"name": "r²SCAN, from the stresses under strains of about 1% with the atoms relaxed, at 0 K", "program": "our DFT code", "known_error": "In our tests of r²SCAN on semiconductors and insulators without moments, the bulk modulus was typically 6% from the measured one (167 crystals), and the shear modulus 4%, mostly too high (57)."}, "notes": ["The constants are the independent ones, in Voigt's notation, with x along a and y in the plane of a and b.", "The first three moduli are a polycrystal's, as Hill's means of Reuss's and Voigt's bounds, and they give the sound speeds and the Debye temperature. The hydrostatic bulk modulus is a single crystal's, in the limit of zero pressure. The minimum conductivity is Cahill's estimate of what vibrations alone would carry in the same solid fully disordered, at high temperature, and isn't the crystal's.", "An elastically stable crystal can still have unstable vibrations.", "With 4f held in the core, any softening from those electrons' order or their response to a strain is left out. In our tests on 19 such crystals of trivalent lanthanides, eight of them elements, the bulk modulus was typically 4% from the measured one.", "The remaining notes are on the crystal's structure and ground state.", "Er is calculated as trivalent, with its 4f electrons held in the core, so their moment and levels are left out. Its PAW file is pslibrary's, regenerated with an added f projector that was set by agreement with VASP.", "The gap in r²SCAN is usually too narrow, but the 4f levels that are left out, above all Pr's and Tb's, can really lie inside a wide gap, and make the real one narrower still."], "structure": {"cell": {"a": 5.202, "b": 13.547, "c": 13.242, "beta": 110.67}, "sites": [["Er", "4e", 0.2505, 0.1942, 0.4784], ["H", "4e", 0.0188, 0.5039, 0.3881], ["H", "4e", 0.2204, 0.6526, 0.7835], ["H", "4e", 0.3636, 0.578, 0.3097], ["S", "4e", 0.1152, 0.5605, 0.8909], ["S", "4e", 0.2108, 0.6248, 0.4907], ["S", "4e", 0.4508, 0.7019, 0.2274], ["O", "4e", 0.0188, 0.1945, 0.0458], ["O", "4e", 0.0721, 0.6036, 0.7777], ["O", "4e", 0.1273, 0.0865, 0.5838], ["O", "4e", 0.1394, 0.0451, 0.3807], ["O", "4e", 0.1676, 0.5519, 0.393], ["O", "4e", 0.1764, 0.7118, 0.1459], ["O", "4e", 0.2191, 0.5675, 0.5836], ["O", "4e", 0.3331, 0.213, 0.3169], ["O", "4e", 0.3612, 0.607, 0.967], ["O", "4e", 0.4764, 0.7303, 0.8167], ["O", "4e", 0.4725, 0.6704, 0.5011], ["O", "4e", 0.4884, 0.5944, 0.2708]], "relaxed_in": "r²SCAN", "starting_structure": "a calculated one from the Materials Project"}, "values": {"bulk_modulus_GPa": 28.1, "shear_modulus_GPa": 23.0, "young_modulus_GPa": 54.2, "poisson_ratio": 0.18, "elastically_stable": true, "elastic_constants_GPa": {"C11": 69.6, "C12": 22.8, "C13": 19.2, "C22": 58.0, "C23": 14.9, "C33": 34.4, "C44": 21.7, "C55": 34.0, "C66": 33.6, "C15": -5.3, "C25": -3.1, "C35": -9.4, "C46": -0.5}, "density_g_per_cm3": 3.49, "hydrostatic_bulk_modulus_GPa": 25.7, "bulk_modulus_bounds_GPa": [25.7, 30.6], "shear_modulus_bounds_GPa": [21.1, 24.9], "universal_anisotropy_index": 1.1, "bulk_over_shear_modulus": 1.23, "young_moduli_along_x_y_z_GPa": [54.8, 48.0, 25.9], "linear_compressibilities_along_x_y_z_per_TPa": [5.21, 9.38, 24.4], "longitudinal_sound_speed_km_per_s": 4.1, "transverse_sound_speed_km_per_s": 2.57, "mean_sound_speed_km_per_s": 2.83, "debye_temperature_K": 373, "minimum_lattice_thermal_conductivity_W_per_m_K": 1.0}, "ground_state": {"method": "r²SCAN", "program": "our DFT code", "energy_above_hull_meV_per_atom": 0, "magnetic_order_without_4f_moments": "none"}, "run_times": {"this_property": ["Our DFT code, r²SCAN relaxation in a fixed cell for the elastic constants, 9 runs (76 atoms, 24 k-points): from 40 s (1 step) to 3.0 min (9 steps) on 16 vCPUs (Intel Xeon), summing to 17 min."]}}